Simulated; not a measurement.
{"formula": "Nb", "space_group": "P-1", "property": "Bader charges", "method": {"name": "r²SCAN, with Bader's analysis of the density", "program": "our DFT code", "known_error": "In our tests on over 100 crystals, our DFT code's and VASP's mean charges of an element differed by 0.01 e in the median, and by about 0.3 e at most, in perchlorates, where our DFT code's match a calculation with all the electrons."}, "notes": ["Sites are numbered by element in the order of the structure's list, and are given only where an element's atoms differ by 0.05 e or more.", "A Bader charge is not an oxidation state: in a salt it's usually smaller, and in an alloy it also counts how the atoms share the space.", "Our own script averages the atoms' charges, and gives any maximum of the density on a bond between two like atoms of a non-metal or metalloid to those atoms.", "Electrons between the atoms, as in an electride, count as an atom's unless the density has a maximum there."], "caution": "The crystal's structure or ground state is in some doubt; see the notes after the results.", "structure": {"cell": {"a": 5.39, "b": 6.887, "c": 7.055, "alpha": 107.18, "beta": 108.91, "gamma": 102.2}, "sites": [["Nb", "1a", 0, 0, 0], ["Nb", "1d", 0.5, 0, 0], ["Nb", "2i", 0.0101, 0.1644, 0.4355], ["Nb", "2i", 0.0279, 0.5798, 0.8064], ["Nb", "2i", 0.2801, 0.3167, 0.9102], ["Nb", "2i", 0.3741, 0.8341, 0.3027], ["Nb", "2i", 0.4701, 0.6481, 0.648]], "relaxed_in": "r²SCAN", "starting_structure": "a calculated one from the Alexandria database"}, "values": {"mean_charges_e": {"Nb": 0.0}, "charges_of_unlike_sites_e": {"Nb1": -0.15, "Nb2": -0.07, "Nb3": 0.18, "Nb4": -0.04, "Nb5": -0.2, "Nb6": 0.13, "Nb7": 0.03}, "mean_basin_volumes_Å3": {"Nb": 18.6}}, "ground_state": {"method": "r²SCAN", "program": "our DFT code", "energy_above_hull_meV_per_atom": 174, "magnetic_order": "none"}, "notes_on_the_results": {"notes": ["The remaining notes are on the crystal's structure and ground state.", "Another structure of this formula, a measured one (COD 9008546) in space group Im-3m, lies 174 meV per atom below the crystal."]}, "run_times": {"this_property": ["Our DFT code, r²SCAN single point with Bader charges (12 atoms, 432 k-points): 42 s on 16 vCPUs (Intel Xeon)."]}}